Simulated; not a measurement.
{"material": "amorphous Si₇₁Y₂₉ oxynitride with 39% N", "family": "silicate glasses and oxynitrides", "design": {"base": "Si", "second": "Y", "second_percent": 29, "third": null, "third_percent": 0, "fourth": null, "fourth_percent": 0, "nitrogen": 39}, "nominal_atomic_percent": {"N": 23.72, "O": 37.1, "Si": 27.82, "Y": 11.36}, "method": "One cell of this glass, which learned potentials quenched from the melt and DFT then relaxed. One cell's values scatter about the glass's. Springs kept the hot anions from pairing. So fast a quench leaves more disorder than a real glass has, and the composition may really crystallise or unmix. VASP then calculated the cells in r²SCAN+rVV10 at one k-point, without spin. A learned potential proposes how the ions follow a strain or a field, and directions in which it slides are pinned. That can leave one cell's modulus a fifth too high. The moduli are Voigt's averages, an upper bound. Neighbours are counted within 1.32 times the cation's usual distance to its three nearest anions, and their means are over the cations. The mean bond length averages each kind of bond's median. The formation energy is from the elements' crystals and molecules, with no correction. The electrons' responses are plain r²SCAN's. The spectrum is of independent electrons on a finer mesh, with the empty bands raised by HSE06's shift. Tauc's line is fitted where α is 30,000 to 200,000 per cm, and no gap is given where it ends well below the cells' lowest transitions. The index is at 633 nm, from ε∞ in a finite field, with that spectrum's dispersion.", "check_against_measurements": {"summary": "Against measurements on dense films and bulk glasses of oxides and oxynitrides, this method's mean error, and its root-mean-square error in a change, were: density 1% low and 5% (45 cases); Young's modulus 18% low and 21% (29 cases); index 1% high and 3% (34 cases); dielectric constant κ 3% low and 37% (76 cases); Tauc gap 13% low and 23% (31 cases, and 1 with no value). Over amorphous materials of all sorts, they were 1% high and 2% for 50 bond lengths, and 1% high and 13% for 53 coordination numbers. No formation energy or thermal conductivity was compared.", "properties": {"density": {"bar": "met", "least_change_taken_as_resolved": "12%"}, "Young's modulus": {"bar": "missed, with an error in a change of 21% (23% among films), against a bar of 11% and 64% for predicting no change", "least_change_taken_as_resolved": "26%"}, "refractive index": {"bar": "missed, with an error in a change of 4.1% among films, against a bar of 3.5% and 19% for predicting no change", "least_change_taken_as_resolved": "7%"}, "dielectric constant κ": {"bar": "missed, with an error in a change of 37% (45% among films), against a bar of 15% and 90% for predicting no change", "least_change_taken_as_resolved": "45%"}, "Tauc gap": {"bar": "missed, with an error in a change of 23%, against a bar of 9% and 39% for predicting no change", "least_change_taken_as_resolved": "26%"}, "mean bond length": {"bar": "missed, with an error in a change of 2.7% among films, against a bar of 2% and 22% for predicting no change", "least_change_taken_as_resolved": "4%"}, "mean coordination number": {"bar": "missed, with an error in a change of 13% (15% among films), against a bar of 10% and 69% for predicting no change", "least_change_taken_as_resolved": "17%"}}}, "atoms_in_the_cell": {"N": 23, "O": 36, "Si": 27, "Y": 11}, "density_g_per_cm3": 3.633, "youngs_modulus_gpa": 140.871, "mean_coordination": 4.789, "mean_bond_length_angstrom": 1.959, "formation_energy_ev_per_atom": -2.446, "static_dielectric_constant": 10.357, "refractive_index": 1.876, "tauc_gap_ev": 4.703, "bulk_modulus_gpa": 91.254, "shear_modulus_gpa": 56.679, "electronic_dielectric_constant": 3.431, "hse06_gap_between_levels_at_gamma_ev": 4.439, "failures": [], "structure_from_the_learned_potential": {"cubic_cell_side_angstrom": 10.661, "positions_angstrom": {"N": [[5.32, 2.411, 3.368], [7.599, 0.966, 10.084], [4.45, 1.761, 8.865], [5.493, 8.454, 1.355], [1.933, 5.786, 9.222], [3.708, 4.063, 10.289], [1.267, 5.089, 5.354], [1.203, 3.069, 8.766], [6.175, 3.508, 8.778], [2.782, 6.547, 1.045], [7.146, 0.27, 2.064], [10.402, 1.004, 10.546], [2.98, 0.631, 6.937], [10.166, 1.363, 8.137], [9.678, 4.96, 4.179], [5.602, 7.145, 5.445], [0.867, 6.846, 3.067], [3.096, 2.77, 2.353], [3.386, 0.88, 4.406], [7.752, 2.961, 1.965], [7.922, 5.995, 6.422], [10.609, 7.606, 5.505], [6.861, 4.511, 4.242]], "O": [[7.311, 8.106, 9.97], [2.145, 0.49, 9.554], [10.203, 9.529, 1.478], [4.706, 4.975, 2.082], [0.518, 3.565, 1.496], [4.393, 0.145, 1.871], [0.032, 2.877, 6.144], [1.346, 8.256, 10.183], [9.623, 1.098, 2.638], [7.879, 7.072, 4.266], [10.53, 6.329, 0.341], [3.516, 9.099, 5.508], [9.01, 9.86, 8.808], [0.975, 2.789, 3.954], [7.425, 6.49, 1.411], [4.298, 9.784, 9.089], [8.54, 3.266, 7.695], [3.65, 7.092, 3.726], [5.629, 2.287, 0.606], [10.25, 4.934, 7.653], [3.361, 6.661, 6.45], [1.336, 0.968, 1.976], [5.164, 2.718, 6.311], [7.982, 5.581, 8.965], [2.307, 8.873, 2.382], [5.803, 9.579, 3.851], [6.478, 0.821, 7.295], [9.784, 7.406, 8.136], [7.521, 8.803, 6.65], [8.892, 9.996, 4.364], [3.286, 4.195, 7.55], [5.278, 6.281, 10.512], [8.703, 3.55, 10.263], [3.886, 4.351, 4.604], [7.598, 1.66, 4.366], [1.041, 10.182, 5.301]], "Si": [[6.959, 2.987, 3.439], [8.161, 5.427, 4.778], [0.196, 3.892, 4.882], [6.435, 7.337, 0.422], [2.619, 10.476, 5.508], [4.242, 3.769, 3.146], [10.237, 3.126, 7.72], [2.493, 4.236, 9.006], [7.203, 7.479, 5.802], [9.003, 6.017, 7.773], [4.964, 2.943, 9.965], [7.825, 3.931, 9.004], [0.321, 6.268, 4.523], [3.457, 0.434, 8.516], [1.408, 2.604, 2.368], [10.521, 0.463, 1.447], [2.401, 7.255, 2.609], [3.955, 1.375, 2.9], [5.798, 9.877, 2.264], [7.158, 1.694, 0.943], [9.131, 0.762, 9.412], [0.825, 1.493, 9.302], [8.311, 0.492, 3.381], [3.985, 7.586, 5.312], [5.689, 2.177, 7.757], [1.418, 6.635, 10.537], [4.057, 5.458, 0.579]], "Y": [[5.943, 6.728, 3.15], [9.29, 4.605, 1.358], [5.614, 0.671, 5.223], [0.252, 9.005, 3.578], [9.722, 9.422, 6.57], [9.623, 8.237, 10.317], [1.304, 6.439, 7.167], [2.678, 2.799, 5.92], [3.181, 9.243, 0.41], [5.09, 5.015, 6.407], [6.652, 9.876, 8.834]]}}, "structure_relaxed_by_dft": {"cubic_cell_side_angstrom": 10.639, "positions_angstrom": {"N": [[5.313, 2.406, 3.374], [7.578, 0.96, 10.072], [4.459, 1.741, 8.858], [5.473, 8.451, 1.305], [1.933, 5.785, 9.196], [3.69, 4.05, 10.275], [1.263, 5.066, 5.342], [1.2, 3.068, 8.742], [6.155, 3.512, 8.748], [2.772, 6.531, 1.046], [7.132, 0.274, 2.066], [10.377, 1.002, 10.529], [2.964, 0.642, 6.932], [10.142, 1.365, 8.123], [9.649, 4.941, 4.154], [5.592, 7.134, 5.433], [0.854, 6.822, 3.05], [3.096, 2.772, 2.346], [3.385, 0.872, 4.398], [7.765, 2.95, 1.991], [7.912, 5.999, 6.413], [10.576, 7.588, 5.494], [6.834, 4.5, 4.259]], "O": [[7.283, 8.072, 9.907], [2.144, 0.498, 9.552], [10.173, 9.493, 1.468], [4.702, 4.984, 2.087], [0.518, 3.554, 1.472], [4.387, 0.151, 1.859], [0.02, 2.861, 6.117], [1.333, 8.248, 10.156], [9.626, 1.072, 2.655], [7.865, 7.063, 4.251], [10.505, 6.312, 0.335], [3.527, 9.091, 5.517], [8.988, 9.837, 8.793], [0.972, 2.775, 3.928], [7.426, 6.507, 1.405], [4.279, 9.745, 9.058], [8.513, 3.258, 7.674], [3.636, 7.081, 3.726], [5.638, 2.328, 0.619], [10.23, 4.919, 7.64], [3.357, 6.643, 6.454], [1.351, 0.956, 1.956], [5.139, 2.69, 6.288], [7.98, 5.57, 8.97], [2.302, 8.86, 2.384], [5.798, 9.494, 3.814], [6.468, 0.809, 7.268], [9.772, 7.393, 8.125], [7.492, 8.807, 6.634], [8.861, 9.955, 4.361], [3.285, 4.185, 7.534], [5.274, 6.25, 10.487], [8.678, 3.522, 10.251], [3.873, 4.348, 4.598], [7.593, 1.65, 4.375], [1.038, 10.158, 5.309]], "Si": [[6.95, 2.98, 3.452], [8.144, 5.419, 4.768], [0.188, 3.875, 4.856], [6.418, 7.32, 0.398], [2.618, 10.46, 5.504], [4.242, 3.769, 3.142], [10.215, 3.119, 7.696], [2.488, 4.234, 8.985], [7.189, 7.476, 5.789], [8.985, 6.006, 7.764], [4.953, 2.941, 9.946], [7.805, 3.92, 8.991], [0.323, 6.25, 4.514], [3.45, 0.431, 8.501], [1.413, 2.596, 2.347], [10.507, 0.45, 1.441], [2.387, 7.237, 2.606], [3.947, 1.378, 2.894], [5.789, 9.852, 2.234], [7.162, 1.71, 0.946], [9.106, 0.759, 9.395], [0.821, 1.498, 9.289], [8.293, 0.481, 3.378], [3.977, 7.571, 5.314], [5.682, 2.169, 7.736], [1.415, 6.626, 10.512], [4.044, 5.444, 0.581]], "Y": [[5.929, 6.772, 3.138], [9.274, 4.61, 1.356], [5.615, 0.636, 5.202], [0.248, 8.995, 3.577], [9.701, 9.418, 6.568], [9.576, 8.203, 10.299], [1.296, 6.441, 7.15], [2.664, 2.807, 5.912], [3.15, 9.251, 0.407], [5.1, 4.989, 6.378], [6.622, 9.857, 8.814]]}}, "run_times": ["melt and quench on the learned potential PET-MAD-S 1.6, 6 runs (97 atoms): 9,827 to 10,267 s each on 4 vCPUs (AMD EPYC).", "r²SCAN+rVV10 relaxation in VASP, 6 runs (97 atoms): 265 to 501 s each on 16 vCPUs (AMD EPYC, Intel Xeon).", "r²SCAN response to a field in VASP, 4 runs (97 atoms): 744 to 1,612 s each on 16 vCPUs (AMD EPYC, Intel Xeon).", "r²SCAN+rVV10 force constants in VASP, 4 runs (97 atoms): 386 to 659 s each on 16 vCPUs (AMD EPYC, Intel Xeon).", "r²SCAN+rVV10 elastic constants in VASP, 6 runs (97 atoms): 555 to 959 s each on 16 vCPUs (AMD EPYC, Intel Xeon).", "HSE06 levels in VASP, 4 runs (97 atoms): 99 to 200 s each on 16 vCPUs (AMD EPYC, Intel Xeon).", "r²SCAN optical spectrum in VASP, 4 runs (97 atoms): 373 to 666 s each on 16 vCPUs (AMD EPYC, Intel Xeon)."]}